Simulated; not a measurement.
{"material": "amorphous HfTiO₄ on Ge", "family": "amorphous insulators on silicon, germanium and other cubic channels", "design": {"channel": "Ge", "host": "Ti", "guest": "Hf", "share": 0.5, "nitrogen": 0}, "what": "one periodic stack of amorphous HfTiO₄ and Ge(001), with two interfaces", "formula": "Hf21Ti21Ge88O100", "method": "A stack is periodic, with two abrupt interfaces on Ge(001), and has no native oxide, interlayer, hydrogen or fixed charge. The insulator has just enough extra anions to take the electrons of the faces' cut bonds. The insulator was melted and quenched between the faces by the learned potential PET-MAD, with every mass set to 25 u, under restraints that keep the channel whole, its back bonds free of anions, the anions apart and the film unpolarised. Then r²SCAN relaxed it for up to about eight steps at one k-point, with the channel's inner planes held, and lined up the two sides by the potentials at their atoms. The insulator's edges are medians over 6 cells of the glass alone, which PET-MAD quenched and r²SCAN relaxed. They are from PBE0 with 1/ε∞ of exact exchange, in one snapshot of PET-MAD's zero-point and 300 K vibrations. The channel's edges are HSE06's at r²SCAN's lattice, with the valence edge raised as spin–orbit coupling raises r²SCAN's. The code is our DFT code, but for the channel's lattice and spin–orbit shift and the glass's ε∞, which are VASP's.", "check_against_measurements": {"summary": "This method failed its check, against internal photoemission from one group on 12 channels and photoemission from seven groups on silicon. Between channels, a change in the insulator's conduction edge over the channel's valence edge was 0.68 eV off (root mean square), where 0.5 was allowed and predicting no change gives 0.70. A change of insulator was 0.69 eV off for electrons, against 0.64, and 0.87 for holes, against 0.92. Without silica, both were about twice as far off as predicting no change. Against internal photoemission, the conduction edges of insulators other than silica lay 0.5 eV too low on silicon, on average, and 0.5 eV too high on germanium. Barriers for holes were 0.7 eV too high on average, and Al₂O₃'s and HfO₂'s on silicon 0.9 to 2.3 eV too high. Nine of the alloy channels weren't compared, SiGe among them. The channel's gap, which the barrier for electrons subtracts, is unchecked, as are the density, the permittivity and the bonds.", "properties": {}}, "caveats": ["The potential feels no long-range field, and it sets where the ions near the interface end up, and so the interface's dipole. Melting eight pairs again in r²SCAN moved their mean barriers by up to 0.7 eV, and the standard errors leave that out.", "A stack has a gap if r²SCAN gives it over 0.3 eV at its one k-point. The others are averaged in, and the mean is unsound if they are the majority.", "By our own rule, a cell is partly crystallised if its cations' strongest Bragg peak is over half a perfect crystal's. Glassy ones have 0.15 to 0.4 of it, and some lie between.", "The hybrid's gaps of these glasses can miss those of real films by about 2 eV either way. Silica's is 9.9 eV against a measured 8.9 (Afanas'ev and Stesmans, 2000)."], "against_photoemission": "This very pair wasn't compared. In the check's HfO₂ on Ge, the insulator's conduction edge over the channel's valence edge is 0.52 eV above one group's measured value, and the barrier for holes is within 0.1 eV of what follows from that group's gap of the insulator. In the check's Hf₂La₂O₇ on Ge, the insulator's conduction edge over the channel's valence edge is 0.71 eV above one group's measured value, and the barrier for holes is 0.65 eV below what follows from that group's gap of the insulator. This design may miss by another amount.", "this_stack": {"electron_barrier_ev": 1.581, "hole_barrier_ev": 2.929, "r2scan_gap_at_one_k_point_ev": 0.849}, "mean_of_all_stacks": {"electron_barrier_ev": 1.588, "hole_barrier_ev": 2.921, "percent_with_a_gap": 100.0}, "partly_crystallised": false, "strongest_bragg_peak_of_the_cations": 0.198, "mean_atom_of_the_channel_faces": {"bonds_to_insulator_anions": 2.125, "bonds_to_insulator_cations": 0.0, "bonds_along_the_face": 0.0, "share_with_under_four_bonds": 0.0}, "largest_force_left_ev_angstrom": 0.095, "quench_ps": 13.8, "structure_from_learned_potential": {"lattice_angstrom": [[11.361, 0.0, 0.0], [0.0, 11.361, 0.0], [0.0, 0.0, 31.869]], "sites_fractional": [["Ge", 0.9645, 0.0036, 0.4455], ["Ge", 0.2654, 0.2852, 0.4574], ["Ge", 0.0345, 0.5235, 0.4499], ["Ge", 0.2206, 0.7505, 0.4379], ["Ge", 0.5215, 0.0234, 0.4428], ["Ge", 0.7258, 0.2326, 0.4409], ["Ge", 0.4799, 0.4919, 0.4462], ["Ge", 0.7683, 0.7705, 0.4508], ["Ge", 0.1327, 0.3799, 0.4039], ["Ge", 0.3644, 0.1334, 0.4066], ["Ge", 0.1017, 0.8862, 0.3972], ["Ge", 0.371, 0.6315, 0.4014], ["Ge", 0.614, 0.3773, 0.4013], ["Ge", 0.8671, 0.1332, 0.396], ["Ge", 0.6308, 0.8774, 0.4015], ["Ge", 0.8738, 0.618, 0.4071], ["Ge", 0.006, 0.2553, 0.3579], ["Ge", 0.2475, 0.0019, 0.3586], ["Ge", 0.9924, 0.7432, 0.3568], ["Ge", 0.2531, 0.5017, 0.3567], ["Ge", 0.4934, 0.248, 0.3578], ["Ge", 0.7504, 0.9994, 0.3547], ["Ge", 0.5027, 0.7508, 0.358], ["Ge", 0.7478, 0.4992, 0.3593], ["Ge", 0.125, 0.125, 0.3119], ["Ge", 0.375, 0.375, 0.3119], ["Ge", 0.125, 0.625, 0.3119], ["Ge", 0.375, 0.875, 0.3119], ["Ge", 0.625, 0.125, 0.3119], ["Ge", 0.875, 0.375, 0.3119], ["Ge", 0.625, 0.625, 0.3119], ["Ge", 0.875, 0.875, 0.3119], ["Ge", 0.0, 0.0, 0.2674], ["Ge", 0.25, 0.25, 0.2674], ["Ge", 0.0, 0.5, 0.2674], ["Ge", 0.25, 0.75, 0.2674], ["Ge", 0.5, 0.0, 0.2674], ["Ge", 0.75, 0.25, 0.2674], ["Ge", 0.5, 0.5, 0.2674], ["Ge", 0.75, 0.75, 0.2674], ["Ge", 0.125, 0.375, 0.2228], ["Ge", 0.375, 0.125, 0.2228], ["Ge", 0.125, 0.875, 0.2228], ["Ge", 0.375, 0.625, 0.2228], ["Ge", 0.625, 0.375, 0.2228], ["Ge", 0.875, 0.125, 0.2228], ["Ge", 0.625, 0.875, 0.2228], ["Ge", 0.875, 0.625, 0.2228], ["Ge", 0.0, 0.25, 0.1782], ["Ge", 0.25, 0.0, 0.1782], ["Ge", 0.0, 0.75, 0.1782], ["Ge", 0.25, 0.5, 0.1782], ["Ge", 0.5, 0.25, 0.1782], ["Ge", 0.75, 0.0, 0.1782], ["Ge", 0.5, 0.75, 0.1782], ["Ge", 0.75, 0.5, 0.1782], ["Ge", 0.125, 0.125, 0.1337], ["Ge", 0.375, 0.375, 0.1337], ["Ge", 0.125, 0.625, 0.1337], ["Ge", 0.375, 0.875, 0.1337], ["Ge", 0.625, 0.125, 0.1337], ["Ge", 0.875, 0.375, 0.1337], ["Ge", 0.625, 0.625, 0.1337], ["Ge", 0.875, 0.875, 0.1337], ["Ge", 0.001, 0.9938, 0.088], ["Ge", 0.2526, 0.2522, 0.0867], ["Ge", 0.9972, 0.4991, 0.0886], ["Ge", 0.2474, 0.7556, 0.0889], ["Ge", 0.496, 0.0032, 0.0867], ["Ge", 0.7479, 0.2565, 0.0877], ["Ge", 0.5007, 0.4963, 0.0876], ["Ge", 0.7483, 0.7555, 0.0895], ["Ge", 0.1356, 0.3897, 0.0437], ["Ge", 0.3747, 0.1267, 0.0386], ["Ge", 0.1211, 0.868, 0.0399], ["Ge", 0.3736, 0.6286, 0.0475], ["Ge", 0.6212, 0.3747, 0.0385], ["Ge", 0.8822, 0.1319, 0.0477], ["Ge", 0.6281, 0.8806, 0.0437], ["Ge", 0.8662, 0.6257, 0.0466], ["Ge", 0.0313, 0.2341, 0.0039], ["Ge", 0.2294, 0.0121, 0.9956], ["Ge", 0.9984, 0.7218, 0.9964], ["Ge", 0.23, 0.5517, 0.9959], ["Ge", 0.5153, 0.2351, 0.99], ["Ge", 0.7363, 0.0326, 0.0033], ["Ge", 0.5205, 0.7321, 0.0033], ["Ge", 0.7352, 0.5234, 0.9972], ["O", 0.1301, 0.359, 0.5999], ["Hf", 0.6741, 0.2774, 0.7572], ["O", 0.1729, 0.5353, 0.6612], ["O", 0.125, 0.124, 0.9799], ["Hf", 0.0544, 0.3483, 0.5462], ["O", 0.2623, 0.6794, 0.963], ["Hf", 0.8645, 0.1558, 0.9232], ["O", 0.0321, 0.4627, 0.4999], ["O", 0.9768, 0.6014, 0.8856], ["Ti", 0.7184, 0.414, 0.5719], ["O", 0.0681, 0.58, 0.9767], ["Ti", 0.6047, 0.6523, 0.5296], ["O", 0.762, 0.583, 0.5578], ["O", 0.9677, 0.42, 0.6649], ["O", 0.6865, 0.2466, 0.5648], ["O", 0.2836, 0.8146, 0.483], ["Hf", 0.4386, 0.2066, 0.6953], ["O", 0.7601, 0.0133, 0.6617], ["O", 0.8345, 0.6516, 0.8028], ["Ti", 0.3779, 0.5833, 0.8389], ["O", 0.8093, 0.0268, 0.8778], ["Hf", 0.1086, 0.2654, 0.8734], ["O", 0.0146, 0.1353, 0.8941], ["O", 0.0284, 0.9317, 0.5462], ["O", 0.4295, 0.7972, 0.6468], ["Hf", 0.5504, 0.519, 0.721], ["Hf", 0.1493, 0.3469, 0.6628], ["Ti", 0.4901, 0.5922, 0.608], ["O", 0.542, 0.3398, 0.7164], ["Ti", 0.8183, 0.3714, 0.6721], ["O", 0.7227, 0.7776, 0.5063], ["O", 0.8218, 0.2181, 0.6421], ["Ti", 0.329, 0.3739, 0.9213], ["Ti", 0.2876, 0.6974, 0.7555], ["O", 0.8231, 0.2929, 0.7249], ["Hf", 0.0119, 0.2074, 0.7489], ["O", 0.6975, 0.7685, 0.8983], ["O", 0.73, 0.4943, 0.6997], ["O", 0.5757, 0.5707, 0.4814], ["O", 0.1239, 0.3443, 0.7292], ["O", 0.6211, 0.4455, 0.7782], ["Hf", 0.9845, 0.4769, 0.9284], ["O", 0.1279, 0.6441, 0.461], ["O", 0.7106, 0.2185, 0.8151], ["O", 0.3259, 0.4536, 0.8066], ["O", 0.5083, 0.5491, 0.661], ["O", 0.3592, 0.8758, 0.7595], ["Ti", 0.0168, 0.5845, 0.6673], ["O", 0.5447, 0.179, 0.647], ["O", 0.8269, 0.5002, 0.9541], ["Ti", 0.9259, 0.4827, 0.8304], ["Ti", 0.3507, 0.2511, 0.8238], ["Hf", 0.6769, 0.1189, 0.6159], ["O", 0.3156, 0.4391, 0.9739], ["O", 0.9585, 0.6288, 0.7158], ["O", 0.1456, 0.388, 0.9198], ["O", 0.5499, 0.6164, 0.8359], ["O", 0.5883, 0.9628, 0.6049], ["Ti", 0.9215, 0.0957, 0.6651], ["Hf", 0.1347, 0.0705, 0.5245], ["O", 0.041, 0.1979, 0.6777], ["Ti", 0.3792, 0.8771, 0.5207], ["O", 0.4223, 0.6203, 0.7469], ["Ti", 0.7834, 0.6862, 0.6033], ["O", 0.4755, 0.7416, 0.5345], ["O", 0.0033, 0.1792, 0.5482], ["O", 0.3272, 0.0927, 0.8254], ["O", 0.6265, 0.6301, 0.9776], ["Hf", 0.2952, 0.0501, 0.7668], ["O", 0.0372, 0.7926, 0.7896], ["O", 0.6268, 0.119, 0.7364], ["O", 0.0027, 0.981, 0.6351], ["O", 0.1875, 0.5852, 0.7439], ["O", 0.3778, 0.392, 0.4712], ["O", 0.5592, 0.5055, 0.5646], ["O", 0.3098, 0.2867, 0.6683], ["O", 0.1348, 0.0868, 0.7538], ["O", 0.4796, 0.777, 0.9525], ["O", 0.8798, 0.8005, 0.5819], ["O", 0.3567, 0.4955, 0.8871], ["O", 0.2864, 0.2542, 0.8819], ["O", 0.8796, 0.0617, 0.4937], ["O", 0.0619, 0.7215, 0.637], ["Hf", 0.6399, 0.3586, 0.8699], ["O", 0.9439, 0.1512, 0.8052], ["Hf", 0.7904, 0.6677, 0.7044], ["O", 0.1684, 0.2839, 0.8138], ["O", 0.6279, 0.1248, 0.4617], ["Ti", 0.5855, 0.8449, 0.6397], ["O", 0.8959, 0.071, 0.7218], ["O", 0.7403, 0.255, 0.9021], ["O", 0.896, 0.8624, 0.4662], ["O", 0.8208, 0.003, 0.9561], ["O", 0.0775, 0.5545, 0.8209], ["O", 0.4861, 0.9544, 0.4905], ["O", 0.6552, 0.6513, 0.7481], ["Hf", 0.837, 0.8614, 0.9075], ["O", 0.7573, 0.4692, 0.8397], ["Ti", 0.3058, 0.7884, 0.9263], ["O", 0.4066, 0.7144, 0.8843], ["O", 0.7289, 0.7673, 0.6563], ["Ti", 0.8847, 0.8083, 0.7929], ["O", 0.2062, 0.8466, 0.6022], ["O", 0.9311, 0.7828, 0.9522], ["O", 0.3378, 0.6111, 0.5997], ["O", 0.9449, 0.285, 0.9603], ["Ti", 0.4056, 0.8814, 0.7036], ["O", 0.924, 0.8233, 0.855], ["O", 0.9588, 0.3739, 0.8735], ["Hf", 0.8517, 0.9148, 0.531], ["O", 0.7956, 0.2815, 0.4869], ["O", 0.7184, 0.4159, 0.6252], ["O", 0.7832, 0.9629, 0.7916], ["O", 0.2847, 0.9373, 0.9518], ["O", 0.2671, 0.6874, 0.8165], ["O", 0.6369, 0.1351, 0.9788], ["O", 0.4947, 0.296, 0.8418], ["Ti", 0.6775, 0.5817, 0.8029], ["Hf", 0.732, 0.98, 0.7237], ["Hf", 0.2477, 0.7094, 0.6402], ["Ti", 0.8308, 0.1971, 0.535], ["O", 0.1061, 0.0448, 0.4656], ["O", 0.8764, 0.3571, 0.5579], ["O", 0.4636, 0.2839, 0.9409], ["O", 0.1792, 0.7894, 0.8907], ["O", 0.1911, 0.2508, 0.5067], ["O", 0.787, 0.048, 0.5644], ["O", 0.2699, 0.7714, 0.6994], ["O", 0.9662, 0.3904, 0.7877], ["O", 0.611, 0.7116, 0.5968], ["O", 0.2873, 0.0011, 0.5396], ["O", 0.597, 0.4899, 0.9066], ["O", 0.3653, 0.035, 0.7015], ["O", 0.8214, 0.8214, 0.7359], ["O", 0.5725, 0.8942, 0.6996], ["Hf", 0.0786, 0.7174, 0.8488], ["Ti", 0.8116, 0.0923, 0.8243], ["Hf", 0.5642, 0.6615, 0.9086], ["O", 0.8646, 0.6045, 0.6416], ["Ti", 0.0485, 0.8619, 0.603], ["Hf", 0.1579, 0.4441, 0.7801], ["O", 0.3734, 0.2089, 0.7597]]}, "structure_after_r2scan": {"lattice_angstrom": [[11.361, 0.0, 0.0], [0.0, 11.361, 0.0], [0.0, 0.0, 31.869]], "sites_fractional": [["Ge", 0.9729, 0.0001, 0.4431], ["Ge", 0.2697, 0.2858, 0.4555], ["Ge", 0.0364, 0.523, 0.4494], ["Ge", 0.222, 0.7467, 0.4376], ["Ge", 0.5251, 0.0235, 0.4411], ["Ge", 0.7268, 0.2319, 0.4411], ["Ge", 0.4814, 0.4898, 0.4447], ["Ge", 0.7714, 0.772, 0.4493], ["Ge", 0.1336, 0.3806, 0.4037], ["Ge", 0.3654, 0.1309, 0.4069], ["Ge", 0.1049, 0.8815, 0.3965], ["Ge", 0.3725, 0.631, 0.4013], ["Ge", 0.6159, 0.3757, 0.4009], ["Ge", 0.8697, 0.133, 0.3972], ["Ge", 0.6329, 0.8779, 0.4008], ["Ge", 0.8735, 0.6163, 0.4078], ["Ge", 0.0062, 0.2556, 0.3572], ["Ge", 0.2474, 0.0012, 0.3578], ["Ge", 0.9917, 0.7415, 0.3564], ["Ge", 0.2536, 0.5018, 0.3561], ["Ge", 0.4932, 0.2466, 0.3574], ["Ge", 0.7526, 0.0007, 0.3543], ["Ge", 0.5032, 0.751, 0.3572], ["Ge", 0.7486, 0.4991, 0.3585], ["Ge", 0.125, 0.125, 0.3119], ["Ge", 0.375, 0.375, 0.3119], ["Ge", 0.125, 0.625, 0.3119], ["Ge", 0.375, 0.875, 0.3119], ["Ge", 0.625, 0.125, 0.3119], ["Ge", 0.875, 0.375, 0.3119], ["Ge", 0.625, 0.625, 0.3119], ["Ge", 0.875, 0.875, 0.3119], ["Ge", 0.0, 0.0, 0.2674], ["Ge", 0.25, 0.25, 0.2674], ["Ge", 0.0, 0.5, 0.2674], ["Ge", 0.25, 0.75, 0.2674], ["Ge", 0.5, 0.0, 0.2674], ["Ge", 0.75, 0.25, 0.2674], ["Ge", 0.5, 0.5, 0.2674], ["Ge", 0.75, 0.75, 0.2674], ["Ge", 0.125, 0.375, 0.2228], ["Ge", 0.375, 0.125, 0.2228], ["Ge", 0.125, 0.875, 0.2228], ["Ge", 0.375, 0.625, 0.2228], ["Ge", 0.625, 0.375, 0.2228], ["Ge", 0.875, 0.125, 0.2228], ["Ge", 0.625, 0.875, 0.2228], ["Ge", 0.875, 0.625, 0.2228], ["Ge", 0.0, 0.25, 0.1782], ["Ge", 0.25, 0.0, 0.1782], ["Ge", 0.0, 0.75, 0.1782], ["Ge", 0.25, 0.5, 0.1782], ["Ge", 0.5, 0.25, 0.1782], ["Ge", 0.75, 0.0, 0.1782], ["Ge", 0.5, 0.75, 0.1782], ["Ge", 0.75, 0.5, 0.1782], ["Ge", 0.125, 0.125, 0.1337], ["Ge", 0.375, 0.375, 0.1337], ["Ge", 0.125, 0.625, 0.1337], ["Ge", 0.375, 0.875, 0.1337], ["Ge", 0.625, 0.125, 0.1337], ["Ge", 0.875, 0.375, 0.1337], ["Ge", 0.625, 0.625, 0.1337], ["Ge", 0.875, 0.875, 0.1337], ["Ge", 0.0011, 0.9926, 0.0882], ["Ge", 0.252, 0.2521, 0.0874], ["Ge", 0.9984, 0.4974, 0.089], ["Ge", 0.2489, 0.7547, 0.0894], ["Ge", 0.4968, 0.0018, 0.0876], ["Ge", 0.7478, 0.2556, 0.0881], ["Ge", 0.5017, 0.4955, 0.088], ["Ge", 0.7497, 0.754, 0.0901], ["Ge", 0.1357, 0.3893, 0.0434], ["Ge", 0.3727, 0.1237, 0.0402], ["Ge", 0.1208, 0.8642, 0.0399], ["Ge", 0.375, 0.6278, 0.048], ["Ge", 0.6209, 0.3725, 0.0383], ["Ge", 0.881, 0.1301, 0.0476], ["Ge", 0.6291, 0.8787, 0.0441], ["Ge", 0.8678, 0.6243, 0.0469], ["Ge", 0.0317, 0.2319, 0.005], ["Ge", 0.2295, 0.0088, 0.9973], ["Ge", 0.9991, 0.7192, 0.9966], ["Ge", 0.2316, 0.5514, 0.9972], ["Ge", 0.511, 0.2307, 0.9923], ["Ge", 0.7339, 0.0318, 0.004], ["Ge", 0.5229, 0.7291, 0.0046], ["Ge", 0.738, 0.5202, 0.9984], ["O", 0.1382, 0.3578, 0.5989], ["Hf", 0.6865, 0.2722, 0.7566], ["O", 0.1853, 0.5332, 0.6604], ["O", 0.1248, 0.121, 0.9819], ["Hf", 0.0653, 0.3439, 0.5447], ["O", 0.2601, 0.6869, 0.9665], ["Hf", 0.868, 0.1529, 0.9244], ["O", 0.0371, 0.4597, 0.4993], ["O", 0.9841, 0.5992, 0.8873], ["Ti", 0.7301, 0.4058, 0.5705], ["O", 0.0688, 0.578, 0.9773], ["Ti", 0.6121, 0.6484, 0.5277], ["O", 0.7715, 0.5781, 0.5569], ["O", 0.9787, 0.4179, 0.6649], ["O", 0.6989, 0.2388, 0.5659], ["O", 0.2859, 0.8115, 0.4828], ["Hf", 0.4479, 0.204, 0.6938], ["O", 0.7777, 0.0088, 0.6616], ["O", 0.8438, 0.649, 0.8034], ["Ti", 0.3858, 0.5801, 0.84], ["O", 0.8165, 0.0257, 0.8777], ["Hf", 0.1086, 0.2621, 0.8705], ["O", 0.0179, 0.1352, 0.8948], ["O", 0.0391, 0.9276, 0.5455], ["O", 0.4351, 0.8011, 0.6461], ["Hf", 0.5628, 0.5119, 0.7202], ["Hf", 0.1603, 0.3454, 0.6619], ["Ti", 0.5028, 0.5749, 0.6064], ["O", 0.5549, 0.3332, 0.7159], ["Ti", 0.8307, 0.3658, 0.6713], ["O", 0.7295, 0.7711, 0.5052], ["O", 0.8359, 0.2132, 0.6425], ["Ti", 0.3249, 0.3696, 0.9215], ["Ti", 0.3014, 0.693, 0.7545], ["O", 0.8345, 0.2895, 0.7247], ["Hf", 0.032, 0.2061, 0.7505], ["O", 0.7014, 0.7648, 0.8995], ["O", 0.7409, 0.4905, 0.6985], ["O", 0.5789, 0.5658, 0.4804], ["O", 0.1362, 0.346, 0.7284], ["O", 0.6341, 0.4407, 0.778], ["Hf", 0.9875, 0.4711, 0.9294], ["O", 0.1259, 0.6456, 0.4618], ["O", 0.7218, 0.2189, 0.8156], ["O", 0.3305, 0.4424, 0.807], ["O", 0.5176, 0.5428, 0.6609], ["O", 0.3723, 0.8725, 0.7588], ["Ti", 0.0291, 0.583, 0.6673], ["O", 0.5607, 0.1709, 0.6479], ["O", 0.8297, 0.4983, 0.9551], ["Ti", 0.9332, 0.4855, 0.83], ["Ti", 0.3591, 0.2545, 0.8222], ["Hf", 0.6921, 0.1118, 0.6158], ["O", 0.3199, 0.4478, 0.972], ["O", 0.9682, 0.6243, 0.7158], ["O", 0.1469, 0.3779, 0.9207], ["O", 0.5572, 0.6106, 0.8357], ["O", 0.6042, 0.9553, 0.6049], ["Ti", 0.9379, 0.092, 0.6659], ["Hf", 0.1446, 0.0671, 0.523], ["O", 0.0553, 0.1968, 0.678], ["Ti", 0.3857, 0.8741, 0.5189], ["O", 0.4331, 0.6105, 0.7465], ["Ti", 0.7934, 0.6795, 0.6019], ["O", 0.4856, 0.7398, 0.5324], ["O", 0.0144, 0.1746, 0.5477], ["O", 0.3378, 0.0938, 0.8241], ["O", 0.627, 0.625, 0.9786], ["Hf", 0.3103, 0.0476, 0.7663], ["O", 0.0457, 0.791, 0.7912], ["O", 0.6437, 0.1113, 0.7381], ["O", 0.0198, 0.9783, 0.6349], ["O", 0.1954, 0.5861, 0.7438], ["O", 0.3803, 0.3916, 0.4707], ["O", 0.5705, 0.4917, 0.5626], ["O", 0.3219, 0.2858, 0.6663], ["O", 0.1491, 0.0814, 0.7532], ["O", 0.4822, 0.7733, 0.9537], ["O", 0.8898, 0.7957, 0.5814], ["O", 0.3532, 0.4901, 0.8865], ["O", 0.2865, 0.2572, 0.8778], ["O", 0.8899, 0.0585, 0.4937], ["O", 0.074, 0.7214, 0.6382], ["Hf", 0.6489, 0.356, 0.8691], ["O", 0.9548, 0.151, 0.8059], ["Hf", 0.8009, 0.6628, 0.7035], ["O", 0.1639, 0.2769, 0.8093], ["O", 0.6275, 0.1258, 0.4617], ["Ti", 0.5928, 0.8357, 0.6384], ["O", 0.9119, 0.0664, 0.7223], ["O", 0.7463, 0.2546, 0.9034], ["O", 0.9001, 0.8609, 0.465], ["O", 0.8169, 0.0005, 0.9563], ["O", 0.0866, 0.5546, 0.8219], ["O", 0.4914, 0.95, 0.4884], ["O", 0.6658, 0.6463, 0.7476], ["Hf", 0.8388, 0.8603, 0.908], ["O", 0.7645, 0.4706, 0.8407], ["Ti", 0.3108, 0.7871, 0.9284], ["O", 0.4126, 0.7044, 0.8862], ["O", 0.7355, 0.7577, 0.6554], ["Ti", 0.8937, 0.8064, 0.7931], ["O", 0.2167, 0.8399, 0.6002], ["O", 0.9345, 0.783, 0.9523], ["O", 0.3529, 0.609, 0.5989], ["O", 0.9467, 0.2838, 0.9609], ["Ti", 0.4181, 0.8791, 0.7028], ["O", 0.9287, 0.8198, 0.8562], ["O", 0.9647, 0.3741, 0.8727], ["Hf", 0.864, 0.9096, 0.5298], ["O", 0.7979, 0.2766, 0.4876], ["O", 0.732, 0.4118, 0.624], ["O", 0.7964, 0.9605, 0.7914], ["O", 0.2877, 0.9368, 0.9531], ["O", 0.2822, 0.6827, 0.8157], ["O", 0.6319, 0.1316, 0.9804], ["O", 0.5027, 0.2934, 0.8415], ["Ti", 0.6855, 0.5787, 0.8027], ["Hf", 0.7477, 0.9759, 0.7229], ["Hf", 0.2605, 0.7064, 0.6392], ["Ti", 0.8427, 0.189, 0.534], ["O", 0.1136, 0.0418, 0.4649], ["O", 0.8871, 0.351, 0.5572], ["O", 0.452, 0.2738, 0.9437], ["O", 0.188, 0.7858, 0.8909], ["O", 0.1983, 0.2478, 0.5053], ["O", 0.8003, 0.0417, 0.5641], ["O", 0.2832, 0.767, 0.6988], ["O", 0.9723, 0.3957, 0.7869], ["O", 0.6159, 0.6995, 0.5961], ["O", 0.2967, 0.9986, 0.5386], ["O", 0.5991, 0.4833, 0.9065], ["O", 0.3785, 0.033, 0.7008], ["O", 0.8304, 0.8156, 0.7359], ["O", 0.5848, 0.8889, 0.6982], ["Hf", 0.082, 0.7158, 0.8509], ["Ti", 0.8215, 0.0907, 0.8243], ["Hf", 0.5699, 0.6556, 0.9105], ["O", 0.879, 0.6026, 0.6401], ["Ti", 0.0593, 0.8583, 0.6021], ["Hf", 0.1654, 0.4455, 0.78], ["O", 0.3846, 0.2077, 0.7578]]}, "definitions": "The barrier for holes is the channel's valence edge less the insulator's, and that for electrons is the insulator's conduction edge less the channel's. By our own rule, the glass's valence edge passes over one filled level for every 20 anions, which in oxides usually puts it 0.2 to 0.7 eV under the highest, and with nitrogen can put it further. Its conduction edge passes over up to as many empty levels that are spread over fewer than ten atoms.", "run_times": ["r²SCAN and HSE06 on the channel's crystal in our DFT code (8 atoms): 44 s on 16 vCPUs (Intel Xeon).", "melt, quench and vibrations of the glass with PET-MAD, 6 runs (102 atoms): 2,140 to 2,190 s each on 4 vCPUs (AMD EPYC).", "r²SCAN relaxation of the glass in our DFT code, 6 runs (102 atoms): 198 to 529 s each on 16 vCPUs (AMD EPYC, Intel Xeon).", "levels of the glass in our DFT code, once with HSE06 and twice with dielectric-dependent PBE0, 6 runs (102 atoms): 435 to 1,007 s each on 16 vCPUs (AMD EPYC, Intel Xeon).", "melt and quench of the insulator on the channel with PET-MAD, 10 runs (230 atoms): 632 to 1,403 s each on 16 vCPUs (AMD EPYC, Intel Xeon).", "r²SCAN relaxation of the stack in our DFT code, 10 runs (230 atoms): 281 to 1,574 s each on 16 vCPUs (AMD EPYC, Intel Xeon)."]}